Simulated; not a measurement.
{"title": "On fluorinated α-Al₂O₃(0001), with 10.2 F per nm², one Al atom takes 3 Cl in exchange for the surface's halide", "sort": "ligand exchange", "process": "A model of a step in thermal atomic layer etching. Materials and reagents are varied systematically, so this pair needn't be a known or workable etch.", "surface": "fluorinated α-Al₂O₃(0001), with 10.2 F per nm². The reacting atom is one of the top Al atoms, chosen for its bonds to F. As prepared it has 2 O and 2 F as neighbours, of which 1 F is terminal. But the starting surface here is a rebuilt form that a search found, 0.97 eV below the prepared one in r²SCAN+rVV10, in which the Al atom has moved 5.5 Å and has 3 F and 3 O as neighbours.", "notation": "Each energy is that of its equation's right side less the left, so it's negative where energy is released. What isn't in square brackets is a gas.", "series": [{"series": "On fluorides and fluorinated surfaces, a metal atom takes 3 Cl in exchange for the surface's halide", "what_changes": "the surface", "here": "fluorinated α-Al₂O₃(0001), with 10.2 F per nm²"}, {"series": "On surfaces of Al₂O₃ that end in a halide, a metal atom takes 3 Cl in exchange for the surface's halide", "what_changes": "the face or the site", "here": "fluorinated α-Al₂O₃(0001), with 10.2 F per nm²"}, {"series": "On fluorinated α-Al₂O₃(0001), with 10.2 F per nm², one Al atom takes 3 of an anionic ligand in exchange for the surface's halide", "what_changes": "the ligand", "here": "Cl"}, {"series": "On fluorinated α-Al₂O₃(0001), with 10.2 F per nm², one Al atom takes one Cl after another", "what_changes": "their number", "here": 3}, {"series": "On fluorides and fluorinated surfaces, a metal atom takes as many Cl as its valence", "what_changes": "the surface", "here": "fluorinated α-Al₂O₃(0001), with 10.2 F per nm²"}], "method": {"slab": "The slab was cut from the bulk crystal, with 4 Al–O₃–Al layers, of which the lowest is held. Some of the top layer's O were each exchanged for two F, at places that were sought with the learned potential PET-MAD and ranked in r²SCAN+rVV10. Its back has the same ending, which is held too. For this record DFT relaxed all but the 42 held atoms of the slab's 154 (Al₅₆O₇₀F₂₈), in a periodic cell of 12.58 by 12.58 Å at 120° (1.37 nm²) that is 30 Å high.", "dft": "Plane-wave PAW DFT in our DFT code, with a cutoff of 570 eV (around which the plane waves fade out), the Γ point alone, Gaussian smearing of 0.02 eV and a dipole correction. Each gas is one molecule in a box, at the same cutoff. Structures were converged on r²SCAN+rVV10's own forces, to 0.03 eV/Å unless a doubt says otherwise, by our optimiser, in which a learned potential only chooses the next point. Each energy is then a single point with a search for lower electronic states, magnetic ones included. The values in HSE06-D3(BJ), rev-vdW-DF2, RPBE and ωB97M-V are such single points on r²SCAN+rVV10's structures, and not those methods' own minima or saddles. RPBE has no dispersion term, so can put a state that dispersion binds, as it does a large adsorbed molecule, far too high.", "search": "Each changed surface was searched with the potential PET-MAD-S 1.6, learned from r²SCAN without spin, with D3(BJ) added, in 432 to 672 relaxations from random starts, short hot dynamics, ligands placed anew and hops of anions. Only forms in which every ligand is whole and bonded to the reacting atom, and no other metal atom has moved by over 1.6 Å, were counted. Those counts include a deeper search, from new starts and with more moves of anions, for the starting surface, the surface with 2 Cl on its Al atom and 2 F fewer, the surface with 3 Cl on its Al atom and 3 F fewer and the surface without its Al atom and 3 F. The prepared surface stays the start unless DFT puts another form over 0.1 eV lower. A further search began from a form of the state before that DFT had relaxed. The vacancy was also searched without the limit on moves, which found nothing over 0.1 eV below the given form. More starts were then made from these states' forms and their relatives' (with other ligands, or more or fewer, on this slab or a like one), and most were first relaxed and ranked with a second learned potential. Such a start led DFT to the given form of [the starting surface], [the surface with 2 Cl on its Al atom and 2 F fewer] and [the surface without its Al atom and 3 F]. This record's counts and times leave out that ranking, and the starts that weren't kept. Molecules' shapes and spins were searched with the learned potential OrbMol-v2. DFT relaxed the lowest one or few of each, and its own lowest is given. A lower form may exist."}, "known_errors": ["This sort missed our check against the temperatures at which chlorosilanes and TiCl₄ begin to etch fluoride powders, which tests only an order. Over 17 cases, the energy of an atom's whole removal from one flat face in r²SCAN+rVV10 put 28 of 38 like pairs (74%) in the measured order, where the mark was 75% and chance gives 50%. Those cases rest on seven slabs, and no other ligand or sort of surface was tested.", "A search with twice the effort and another seed led DFT to a form of one of the changed surfaces over 0.1 eV lower in 11 of 46 repeated cases (by up to 1.33 eV). Those repeats were made without any deeper search. On halides, slabs with 1.5 to 2.1 times the atoms changed 12 cases' energies by 0.076 eV on average (2.1% of their mean size), and by at most 0.22. VASP, on the same structures and where it found the same total moments, changed 26 cases' energies by 0.035 eV on average (1.3% of their mean size), and by at most 0.18. A finer k-mesh changed 24 cases' energies by 0.007 eV on average (0.2% of their mean size), and by at most 0.08.", "With two or more ligands on the atom, one search alone can miss a far lower form. ", "Molecules and crystals passed our check of the changes between like cases, against measured or tabulated enthalpies, which include the vibrations that these energies lack. r²SCAN+rVV10's mean errors, with their shares of the enthalpies' mean size, were 0.17 eV (5%) for 19 sublimations of halides, 0.10 eV (9%) for 13 gaseous dimers and adducts, 0.31 eV (33%) for 9 gas reactions that each exchange two to four F for Cl (half of it from InF₃ alone) and 0.33 eV (35%) for 4 reactions that form gaseous acetylacetonates. In the first two groups its values mostly lie above the enthalpies. On r²SCAN+rVV10's structures the four shares were 4, 8, 50 and 52% in HSE06-D3(BJ); 11, 10, 39 and 46% in rev-vdW-DF2; 43, 42, 41 and 53% in RPBE; 4, 5, 35 and 24% in ωB97M-V.", "Energies are electronic ones, extrapolated to no smearing, with no zero-point, thermal or entropy terms and no spin–orbit coupling. They hold for this slab and coverage, and the slab's size wasn't varied for this case.", "These are differences between minima. No barrier was calculated, nor any decomposition of the ligands, and each gas is the one written molecule, though some would condense or form larger ones."], "values": [{"quantity": "energy to take up the last ligand from its acid", "definition": "[the surface with 2 Cl on its Al atom and 2 F fewer] + HCl → [the surface with 3 Cl on its Al atom and 3 F fewer] + HF", "eV": {"r²SCAN+rVV10": 0.68, "HSE06-D3(BJ)": 0.48, "rev-vdW-DF2": 0.59, "RPBE": 0.55, "ωB97M-V": 0.64}, "agreement": "The 4 methods with dispersion agree on the sign, and span 0.20 eV, or 29% of r²SCAN+rVV10's value. RPBE, without dispersion, has the same sign as r²SCAN+rVV10."}, {"quantity": "energy for the atom to leave with its ligands", "definition": "[the surface with 3 Cl on its Al atom and 3 F fewer] → [the surface without its Al atom and 3 F] + AlCl₃", "eV": {"r²SCAN+rVV10": 3.82, "HSE06-D3(BJ)": 4.0, "rev-vdW-DF2": 3.45, "RPBE": 2.26, "ωB97M-V": 3.77}, "agreement": "The 4 methods with dispersion agree on the sign, and span 0.55 eV, or 14% of r²SCAN+rVV10's value. RPBE, without dispersion, has the same sign as r²SCAN+rVV10."}, {"quantity": "energy for the atom to leave as its plain halide", "definition": "[the starting surface] → [the surface without its Al atom and 3 F] + AlF₃", "eV": {"r²SCAN+rVV10": 4.46, "HSE06-D3(BJ)": 4.29, "rev-vdW-DF2": 3.89, "RPBE": 2.86, "ωB97M-V": 4.3}, "agreement": "The 4 methods with dispersion agree on the sign, and span 0.57 eV, or 13% of r²SCAN+rVV10's value. RPBE, without dispersion, has the same sign as r²SCAN+rVV10."}, {"quantity": "energy of the whole removal from this site", "definition": "[the starting surface] + 3 HCl → [the surface without its Al atom and 3 F] + AlCl₃ + 3 HF", "eV": {"r²SCAN+rVV10": 5.13, "HSE06-D3(BJ)": 4.75, "rev-vdW-DF2": 4.61, "RPBE": 3.48, "ωB97M-V": 4.96}, "agreement": "The 4 methods with dispersion agree on the sign, and span 0.52 eV, or 10% of r²SCAN+rVV10's value. RPBE, without dispersion, has the same sign as r²SCAN+rVV10."}, {"quantity": "dimerisation energy of the product", "definition": "2 AlCl₃ → (AlCl₃)₂", "eV": {"r²SCAN+rVV10": -1.44, "HSE06-D3(BJ)": -1.43, "rev-vdW-DF2": -1.26, "RPBE": -0.91, "ωB97M-V": -1.37}, "agreement": "The 4 methods with dispersion agree on the sign, and span 0.18 eV, or 12% of r²SCAN+rVV10's value. RPBE, without dispersion, has the same sign as r²SCAN+rVV10."}, {"quantity": "energy to take up the last ligand from another reagent", "definition": "[the surface with 2 Cl on its Al atom and 2 F fewer] + SiCl₄ → [the surface with 3 Cl on its Al atom and 3 F fewer] + SiFCl₃", "eV": {"r²SCAN+rVV10": 0.14, "HSE06-D3(BJ)": 0.04, "rev-vdW-DF2": 0.11, "RPBE": 0.09, "ωB97M-V": 0.12}, "agreement": "The 4 methods with dispersion agree on the sign, and span 0.10 eV, or 71% of r²SCAN+rVV10's value. RPBE, without dispersion, has the same sign as r²SCAN+rVV10."}, {"quantity": "energy of the whole removal from this site by that reagent", "definition": "[the starting surface] + 3 SiCl₄ → [the surface without its Al atom and 3 F] + AlCl₃ + 3 SiFCl₃", "eV": {"r²SCAN+rVV10": 3.5, "HSE06-D3(BJ)": 3.45, "rev-vdW-DF2": 3.17, "RPBE": 2.09, "ωB97M-V": 3.39}, "agreement": "The 4 methods with dispersion agree on the sign, and span 0.33 eV, or 9% of r²SCAN+rVV10's value. RPBE, without dispersion, has the same sign as r²SCAN+rVV10."}], "notes": ["In the search for the surface with 2 Cl on its Al atom and 2 F fewer, the learned potential met a form 0.21 eV below the given one, in which a ligand was no longer bonded to the reacting atom, and which DFT didn't calculate. That form was passed over, so the state may be metastable.", "In the search for the surface with 3 Cl on its Al atom and 3 F fewer, the learned potential met a form 0.30 eV below its own lowest, in which a ligand was no longer bonded to the reacting atom, and which DFT didn't calculate. That form was passed over, so the state may be metastable.", "With 3 Cl, 1 of the surface's own F has gone to a new site, and that state's energy includes this, on which the methods can differ much."], "states": {"about": "All of these are r²SCAN+rVV10's, unless a key names another method. An atom's number is its place in the cell, and a bonded neighbour is any atom within about 1.3 times the sum of the covalent radii. A slab's gap and edges are those of the whole thin slab at its k-points, surface states and underside included, so they aren't the material's own. Where a molecule has no bound empty level, its LUMO is a state of its box. The dipole is the whole cell's, and is positive where its positive end is on top. Numbers differ from state to state. Positions are those of the reacting atom, its ligands and their bonded neighbours, or of the atoms around a vacancy, with the vacuum along +z.", "each": [{"state": "the starting surface", "formula": "Al₅₆O₇₀F₂₈", "other_starts_relaxed_by_dft_lie_higher_by_eV": [0.2, 0.27, 0.4, 0.97], "bonded_neighbours_Å": {"Al144": "F136 1.73, F149 1.85, F150 1.91, O127 1.89, O125 1.92, O121 1.93"}, "bonds_that_tie_it_to_the_surface_Å": {"Al144": [1.73, 1.85, 1.89, 1.91, 1.92, 1.93]}, "bader_charges_e": {"Al144": 2.62}, "gap_eV": {"r²SCAN+rVV10": 5.84, "HSE06-D3(BJ)": 6.89}, "band_edges_from_the_vacuum_eV": {"r²SCAN+rVV10": {"highest_filled": -8.89, "lowest_empty": -3.05}, "HSE06-D3(BJ)": {"highest_filled": -9.8, "lowest_empty": -2.9}}, "dipole_e_Å": 0.89, "positions_Å": "O121 10.51 3.51 14.92; O125 9.64 1.13 14.73; O127 12.09 1.51 14.76; F136 9.49 2.67 16.96; Al144 10.77 1.96 16.04; F149 10.54 0.27 16.77; F150 12.40 2.51 16.88"}, {"state": "the surface with 2 Cl on its Al atom and 2 F fewer", "formula": "Al₅₆O₇₀Cl₂F₂₆", "other_starts_relaxed_by_dft_lie_higher_by_eV": [0.05, 0.05, 0.27, 0.28, 0.35, 1.84, 1.85, 1.85], "bonded_neighbours_Å": {"Al144": "F149 1.74, O125 1.89, O127 1.90, O121 1.91, Cl153 2.37, Cl154 2.42"}, "bonds_that_tie_it_to_the_surface_Å": {"Al144": [1.74, 1.89, 1.9, 1.91]}, "ligands'_bonds_to_metal_atoms_Å": ["Cl: Cl153–Al143 2.20, Cl153–Al144 2.37", "Cl: Cl154–Al144 2.42, Cl154–Al145 2.18"], "rise_from_its_starting_place_Å": 0.03, "bader_charges_e": {"Al144": 2.58, "Cl153": -0.81, "Cl154": -0.81, "sum over the ligands": -1.62}, "gap_eV": {"r²SCAN+rVV10": 6.14, "HSE06-D3(BJ)": 7.19}, "dipole_e_Å": 0.95}, {"state": "the surface with 3 Cl on its Al atom and 3 F fewer", "formula": "Al₅₆O₇₀Cl₃F₂₅", "other_starts_relaxed_by_dft_lie_higher_by_eV": [0.21, 1.53, 2.72], "bonded_neighbours_Å": {"Al143": "O127 1.83, O121 1.92, O125 2.03, Cl152 2.20, Cl153 2.39, Cl154 2.50"}, "bonds_that_tie_it_to_the_surface_Å": {"Al143": [1.83, 1.92, 2.03]}, "ligands'_bonds_to_metal_atoms_Å": ["Cl: Cl152–Al143 2.20, Cl152–Al144 2.50", "Cl: Cl153–Al142 2.22, Cl153–Al143 2.39", "Cl: Cl154–Al140 2.14, Cl154–Al143 2.50"], "rise_from_its_starting_place_Å": 0.08, "bader_charges_e": {"Al143": 2.54, "Cl152": -0.81, "Cl153": -0.82, "Cl154": -0.81, "sum over the ligands": -2.44}, "gap_eV": {"r²SCAN+rVV10": 6.27, "HSE06-D3(BJ)": 7.32}, "band_edges_from_the_vacuum_eV": {"r²SCAN+rVV10": {"highest_filled": -8.99, "lowest_empty": -2.71}, "HSE06-D3(BJ)": {"highest_filled": -9.88, "lowest_empty": -2.56}}, "dipole_e_Å": 0.86, "positions_Å": "O121 10.54 3.48 14.85; O125 9.66 1.18 14.82; O127 12.18 1.40 14.97; Al140 8.92 4.01 15.43; Al142 9.87 -0.55 15.33; Al143 10.93 2.09 16.11; Al144 13.84 1.30 15.89; Cl152 12.57 2.90 17.33; Cl153 10.38 0.13 17.37; Cl154 9.26 3.39 17.45"}, {"state": "HCl", "formula": "HCl", "bonded_neighbours_Å": {"H1": "Cl2 1.28"}, "bader_charges_e": {"H1": 0.29, "Cl2": -0.29}}, {"state": "HF", "formula": "HF", "bonded_neighbours_Å": {"H1": "F2 0.92"}, "bader_charges_e": {"H1": 0.72, "F2": -0.72}}, {"state": "the surface without its Al atom and 3 F", "formula": "Al₅₅O₇₀F₂₅", "other_starts_relaxed_by_dft_lie_higher_by_eV": [0.55, 0.56, 0.66, 0.76, 0.76, 0.93], "bonded_neighbours_Å": {"O125": "Al143 1.69, Al119 1.81, Al106 1.92", "O127": "Al144 1.74, Al113 1.78, Al106 1.87", "O121": "Al141 1.74, Al117 1.78, Al106 1.86", "Al141": "F147 1.64, F134 1.88, O133 1.74, O121 1.74", "Al143": "O125 1.69, O120 1.70, O129 1.71", "F148": "Al144 1.64", "Al119": "O133 1.77, O125 1.81, O88 1.90, O101 1.94, O98 2.00, F136 1.81", "F136": "Al119 1.81, Al110 1.83"}, "gap_eV": {"r²SCAN+rVV10": 5.66, "HSE06-D3(BJ)": 6.65}, "dipole_e_Å": 0.97, "positions_Å": "Al119 8.04 1.61 13.92; O121 10.47 3.60 14.77; O125 9.54 1.13 14.81; O127 12.18 1.55 14.78; F136 6.96 0.37 14.67; Al141 8.96 3.99 15.53; Al143 9.84 -0.53 15.00; F148 13.44 2.67 17.14"}, {"state": "AlCl₃", "formula": "AlCl₃", "bonded_neighbours_Å": {"Al1": "Cl3 2.07, Cl2 2.07, Cl4 2.07"}, "bader_charges_e": {"Al1": 2.44, "Cl2": -0.81, "Cl3": -0.81, "Cl4": -0.81}, "homo_lumo_gap_eV": {"r²SCAN+rVV10": 6.52, "HSE06-D3(BJ)": 7.15}, "positions_Å": "Al1 7.82 7.93 7.70; Cl2 9.74 7.46 7.12; Cl3 6.27 7.79 6.35; Cl4 7.44 8.53 9.64"}, {"state": "AlF₃", "formula": "AlF₃", "bonded_neighbours_Å": {"Al1": "F4 1.63, F3 1.63, F2 1.63"}, "bader_charges_e": {"Al1": 2.6, "F4": -0.87}}, {"state": "(AlCl₃)₂", "formula": "Al₂Cl₆", "other_starts_relaxed_by_dft_lie_higher_by_eV": [0.0], "bonded_neighbours_Å": {"Al1": "Cl3 2.07, Cl2 2.07, Cl4 2.26, Cl7 2.26", "Al5": "Cl8 2.07, Cl6 2.07, Cl7 2.26, Cl4 2.26"}, "bader_charges_e": {"Al1": 2.47, "Al5": 2.47, "Cl8": -0.81}}, {"state": "SiCl₄", "formula": "SiCl₄", "bonded_neighbours_Å": {"Si1": "Cl3 2.02, Cl2 2.02, Cl5 2.02, Cl4 2.02"}, "bader_charges_e": {"Si1": 3.03, "Cl5": -0.76}}, {"state": "SiFCl₃", "formula": "SiCl₃F", "bonded_neighbours_Å": {"Si1": "F2 1.57, Cl3 2.01, Cl4 2.01, Cl5 2.01"}, "bader_charges_e": {"Si1": 3.14, "F2": -0.86, "Cl5": -0.76}}]}, "run_times": ["r²SCAN+rVV10 relaxation in our DFT code, with the learned potential PET-MAD choosing the steps, 39 runs (150 to 154 atoms): 48 to 509 s each on 16 vCPUs (AMD EPYC, AMD EPYC 9755, Intel Xeon, Intel Xeon 6975P-C).", "r²SCAN+rVV10 single point in our DFT code, with a search for lower electronic states, 38 runs (150 to 154 atoms): 54 to 229 s each on 16 vCPUs (AMD EPYC, AMD EPYC 9755, Intel Xeon, Intel Xeon 6975P-C).", "search for low forms with the learned potential PET-MAD and D3(BJ), 15 runs (150 to 154 atoms): 1,084 to 7,473 s each on 16 vCPUs (AMD EPYC).", "search for low forms with the learned potential PET-MAD and D3(BJ), 2 runs (154 atoms): 2,964 to 3,187 s each on 32 vCPUs (AMD EPYC, Intel Xeon).", "rev-vdW-DF2 single point in our DFT code, with a search for lower electronic states, 5 runs (150 to 154 atoms): 71 to 112 s each on 16 vCPUs (AMD EPYC 9755, Intel Xeon).", "RPBE single point in our DFT code, with a search for lower electronic states, 5 runs (150 to 154 atoms): 45 to 79 s each on 16 vCPUs (AMD EPYC, AMD EPYC 9755).", "HSE06-D3(BJ) single point in our DFT code, with a search for lower electronic states, 4 runs (150 to 154 atoms): 13 to 21 s each on one H100.", "ωB97M-V single point in our DFT code, with a search for lower electronic states, 4 runs (150 to 154 atoms): 28 to 36 s each on one H100.", "HSE06-D3(BJ) single point in our DFT code, with a search for lower electronic states (154 atoms): 214 s on 16 vCPUs (AMD EPYC).", "ωB97M-V single point in our DFT code, with a search for lower electronic states (154 atoms): 965 s on 16 vCPUs (AMD EPYC).", "search for a molecule's low forms with the learned potential OrbMol-v2, 7 runs (2 to 7 atoms): 9 to 23 s each on 8 vCPUs (AMD EPYC).", "r²SCAN+rVV10 relaxation of a molecule in our DFT code, with the learned potential OrbMol-v2 choosing the steps, 8 runs (2 to 8 atoms): 12 to 18 s each on 16 vCPUs (AMD EPYC).", "r²SCAN+rVV10 single point of a molecule in our DFT code, with a search for lower electronic states, 8 runs (2 to 8 atoms): 29 to 50 s each on 8 vCPUs (AMD EPYC).", "rev-vdW-DF2 single point of a molecule in our DFT code, with a search for lower electronic states, 7 runs (2 to 8 atoms): 18 to 28 s each on 8 vCPUs (AMD EPYC).", "RPBE single point of a molecule in our DFT code, with a search for lower electronic states, 7 runs (2 to 8 atoms): 9 to 16 s each on 8 vCPUs (AMD EPYC).", "HSE06-D3(BJ) single point of a molecule in our DFT code, with a search for lower electronic states, 6 runs (2 to 5 atoms): 17 to 28 s each on 8 vCPUs (AMD EPYC).", "ωB97M-V single point of a molecule in our DFT code, with a search for lower electronic states, 6 runs (2 to 5 atoms): 54 to 99 s each on 8 vCPUs (AMD EPYC).", "HSE06-D3(BJ) single point of a molecule in our DFT code, with a search for lower electronic states (8 atoms): 11 s on one H200.", "ωB97M-V single point of a molecule in our DFT code, with a search for lower electronic states (8 atoms): 18 s on one H200."]}